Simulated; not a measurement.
{"formula": "Pt7SnGe2", "space_group": "I4/mmm", "property": "plasma frequency and Fermi velocity", "method": {"name": "r²SCAN", "program": "The DFT code and BoltzTraP2 26.3.1", "known_error": "In our tests on 28 metals, its plasma frequencies missed the measured ones by 13% in the median and were mostly too high, most of all in the magnets Fe and FeSn, at 1.7 and 2.6 times the measured."}, "notes": ["BoltzTraP2 interpolated the bands from 302 irreducible k-points. The sums over the Fermi surface are at 300 K, without spin–orbit coupling. The plasma frequency is Drude's, unscreened. All electrons are taken to have one mean free path λ, which isn't calculated. Correlations that make electrons heavier are left out."], "values": {"plasma_frequency_eV": 4.4, "rms_fermi_velocity_1e5_m_per_s": 6.21, "resistivity_times_mean_free_path_1e-16_ohm_m2": 17.0, "lowest_plasma_frequency_eV": 4.27, "highest_plasma_frequency_eV": 4.65, "resistivity_times_mean_free_path_along_best_axis_1e-16_ohm_m2": 13.8, "resistivity_times_mean_free_path_along_worst_axis_1e-16_ohm_m2": 19.2}, "structure": {"cell": {"a": 4.023, "c": 20.309}, "sites": [["Pt", "2a", 0, 0, 0], ["Pt", "4d", 0, 0.5, 0.25], ["Pt", "8g", 0, 0.5, 0.1006], ["Sn", "2b", 0, 0, 0.5], ["Ge", "4e", 0, 0, 0.1743]], "relaxed_in": "r²SCAN", "starting_structure": "a calculated one from the Alexandria database"}, "ground_state": {"method": "r²SCAN", "program": "dft", "energy_above_hull_meV_per_atom": 18, "magnetic_order": "none"}, "notes_on_the_results": {"notes": ["The plasma frequency is 4.27 eV in the ab plane and 4.65 along c, with a root mean square of 4.40. On their own k-mesh, these sums have 0.32 states per eV and atom at the Fermi level.", "The resistivity times λ is 19.2 × 10⁻¹⁶ Ω m² in the ab plane and 13.8 along c, with a harmonic mean of 17.0."]}, "run_times": {"this_property": ["r²SCAN single point with band energies (10 atoms, 256 k-points, bands at 60 k-points): 17 s on 4 vCPUs (AMD EPYC).", "r²SCAN single point with band energies, 4 runs (10 atoms, 256 k-points): from 9 s (bands at 157 k-points) to 16 s (bands at 320 k-points) on 16 vCPUs (AMD EPYC), summing to 55 s.", "BoltzTraP2, band interpolation and Boltzmann transport, 3 runs (10 atoms, 7 bands): from 6 s (302 irreducible k-points) to 8 s (157 irreducible k-points) on 4 vCPUs (AMD EPYC), summing to 21 s.", "Together these used 17 vCPU-minutes."]}}